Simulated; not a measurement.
{"formula": "WNi4Pt3", "space_group": "C2/m", "property": "electric field gradients and quadrupole couplings", "method": {"name": "r²SCAN", "program": "our DFT code", "known_error": "These runs use our DFT code's usual PAW data, as the ground state did."}, "notes": ["The gradients are for atoms at rest. Vzz is the tensor's principal value of largest size. A coupling is the size of eQVzz/h, for the isotope's tabulated quadrupole moment Q (Stone, IAEA, INDC(NDS)-0833, 2021). A site's number counts its element's sites in the structure's order.", "Spin–orbit coupling is left out, which can move the gradients at and beside W and Pt. In our tests it moved some heavy elements' by next to nothing, and Bi's in Bi₂Se₃ by over half.", "The gradients are those of the magnetic state, whose order, uneven filling of the orbitals or slight distortion can give a site a gradient or an asymmetry that the structure's symmetry forbids. Where it makes a site's atoms differ, the largest is given. An NQR line leaves out the hyperfine field of that order, which would split it."], "caution": "Some of these results are doubtful; see the notes after them.", "structure": {"cell": {"a": 8.156, "b": 3.771, "c": 7.614, "beta": 117.83}, "sites": [["W", "2a", 0, 0, 0], ["Ni", "4i", 0.2489, 0, 0.8786], ["Ni", "4i", 0.2524, 0, 0.3692], ["Pt", "2c", 0, 0, 0.5], ["Pt", "4i", 0.4964, 0, 0.7571]], "relaxed_in": "r²SCAN", "starting_structure": "a calculated one from the Alexandria database"}, "values": {"sites": {"W": {"Vzz_1e21_V_per_m2": 14.8, "asymmetry": 0.1}, "Ni1": {"Vzz_1e21_V_per_m2": -1.08, "asymmetry": 0.68, "isotope": "61Ni", "quadrupole_coupling_size_MHz": 4.24, "highest_NQR_line_MHz": 2.28}, "Ni2": {"Vzz_1e21_V_per_m2": 1.77, "asymmetry": 0.46, "isotope": "61Ni", "quadrupole_coupling_size_MHz": 6.92, "highest_NQR_line_MHz": 3.58}, "Pt1": {"Vzz_1e21_V_per_m2": -5.27, "asymmetry": 0.93, "Vzz_axis": "along c"}, "Pt2": {"Vzz_1e21_V_per_m2": 0.85, "asymmetry": 0.63, "Vzz_axis": "at 33° to its shortest bond (to Ni)"}}}, "ground_state": {"method": "r²SCAN", "program": "our DFT code", "energy_above_hull_meV_per_atom": 44, "magnetic_order": "antiferromagnetic", "kind_of_order_is_decided_in_this_method": false}, "notes_on_the_results": {"notes": ["At Pt2, a coarser mesh of k-points changes the gradient by 6%.", "By Löwdin's projections in our DFT code, Pt1's d orbitals hold 9.07 electrons, and dxy + dx²−y² − (dxz + dyz)/2 − dz² is −0.03, with z along the axis of Vzz; Pt2's d orbitals hold 8.95 electrons, and dxy + dx²−y² − (dxz + dyz)/2 − dz² is +0.05, with z along the axis of Vzz. These counts move charge from anions to cations, so they compare only between sites with like neighbours, and to about 0.03 electron. A positive imbalance makes Vzz more positive, but uneven p orbitals, which aren't counted, often outweigh it.", "The gradient at Pt1 and Pt2 is what is left of large parts that cancel.", "The gradient at Ni1 and Ni2 is less sure than the known error says. In our repeats of gradients over 0.3 × 10²¹ V/m² that passed our other checks, our DFT code's and VASP's sizes differed by over a quarter at 17 of 48 sites of Ni, against 4% of the sites of most other elements.", "At W, Ni1 and Ni2, a coarser mesh of k-points may change the gradient by up to a quarter, or by 0.04 × 10²¹ V/m² where it is small.", "We haven't compared a gradient at W, Pt1 and Pt2 with measurement, so the known error doesn't cover it.", "Where the asymmetry is near 1, Vzz's sign and axis say little.", "The remaining notes are on the crystal's structure and ground state.", "The magnetic order is undecided, since the lowest states are too close to rank with confidence. DFT often gives a metal weak moments that the real one lacks, so this one's may not be real."]}, "run_times": {"this_property": ["Our DFT code, r²SCAN single point with electric field gradients (16 atoms, 960 k-points, spin-polarised): 7.7 min on 16 vCPUs (Intel Xeon).", "Our DFT code, r²SCAN single point with electric field gradients on a coarser k-mesh as a check (16 atoms, 432 k-points, spin-polarised): 2.0 min on 16 vCPUs (Intel Xeon).", "Our DFT code, r²SCAN single point (16 atoms, 480 k-points, spin-polarised): 78 s on 16 vCPUs (AMD EPYC).", "Together these used 2.9 vCPU-hours."]}}